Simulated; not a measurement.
{"formula": "RbMnF3", "space_group": "Pm-3m", "property": "electronic permittivity and Born charges", "method": {"name": "HSE06 perturbation theory, with the ions held, on the structure from r²SCAN+U (U = 1.7 eV on Mn), in its magnetic order", "program": "dft", "known_error": "In our tests of HSE06 on 15 magnetic insulators, beside four in which it gave no value or didn't finish, the electronic permittivity was typically 6% from the measured one, and no crystal's mean error was much over 10%, except in two compounds of Eu, whose values were 20 and 51% too high."}, "notes": ["The indices and the reflectance, at normal incidence, hold well below the gap and above the vibrations, and the polarisability is by Clausius and Mossotti's relation.", "Tensors have x along a and y in the plane of a and b, and a Born tensor is that of the atom at its site's listed position, with a row for each direction of the field.", "The structure's stability wasn't tested in HSE06.", "The remaining notes are on the crystal's structure and ground state.", "In our tests on five chlorides and bromides, the gap in r²SCAN with a U was up to 1.5 eV too narrow. We have tested no fluoride, whose gap may be several eV too narrow.", "r²SCAN+U can choose the wrong magnetic order, or give one to a crystal that really has none."], "values": {"electronic_permittivity": 2.26, "refractive_index": 1.5, "principal_refractive_indices": [1.504, 1.504, 1.504], "birefringence": 0.0, "reflectance_below_the_gap": 0.041, "electronic_polarisability_Å3_per_formula_unit": 5.4, "electronic_permittivity_tensor": [[2.26, 0, 0], [0, 2.26, 0], [0, 0, 2.26]], "born_charges_e": [{"site": "Rb", "mean": 1.25}, {"site": "Mn", "mean": 2.38}, {"site": "F", "mean": -1.21, "tensor": [[-1.74, 0, 0], [0, -0.94, 0], [0, 0, -0.94]]}]}, "measured": ["The measured electronic permittivity is 2.09, at room temperature, by infrared reflectivity, on a single crystal (arXiv:2110.13026, 2021).", "The measured refractive index is 1.483, on a powder (Swanson et al., NBS Monograph 25, Section 5, 1967).", "An index that is measured with visible or near-infrared light lies above its long-wavelength limit, and the more so the nearer the light is to the gap.", "Measured: electronic permittivity 2.09 (single crystal, infrared reflectivity at room temperature).", "Measured: electronic permittivity 2.1 (300 K, infrared reflectivity).", "Measured: refractive index 1.478 (at 589 nm)."], "structure": {"cell": {"a": 4.244}, "sites": [["Rb", "1a", 0, 0, 0], ["Mn", "1b", 0.5, 0.5, 0.5], ["F", "3c", 0, 0.5, 0.5]], "relaxed_in": "r²SCAN+U (U = 1.7 eV on Mn)", "starting_structure": "a calculated one from the Materials Project"}, "ground_state": {"method": "r²SCAN+U", "program": "dft", "energy_above_hull_meV_per_atom": 0, "magnetic_order": "antiferromagnetic"}, "run_times": {"this_property": ["HSE06 single point (10 atoms, 16 k-points, spin-polarised): 9 s on 16 vCPUs (AMD EPYC).", "HSE06 DFPT permittivity and Born charges with their ground state (10 atoms, 16 k-points, further k-points of its own for the field's response, spin-polarised): 63 s on 16 vCPUs (AMD EPYC).", "Together these used 19 vCPU-minutes."]}}